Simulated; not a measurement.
{"formula": "Ba6MgAu3", "space_group": "P2_1/m", "property": "Bader charges", "method": {"name": "r²SCAN, with Bader's analysis of the density", "program": "our DFT code", "known_error": "In our tests on over 100 crystals, our DFT code's and VASP's mean charges of an element differed by 0.01 e in the median, and by about 0.3 e at most, in perchlorates, where our DFT code's match a calculation with all the electrons."}, "notes": ["Sites are numbered by element in the order of the structure's list, and are given only where an element's atoms differ by 0.05 e or more.", "A Bader charge is not an oxidation state: in a salt it's usually smaller, and in an alloy it also counts how the atoms share the space.", "Our own script averages the atoms' charges, and gives any maximum of the density on a bond between two like atoms of a non-metal or metalloid to those atoms.", "Electrons between the atoms, as in an electride, count as an atom's unless the density has a maximum there.", "The values leave out spin–orbit coupling."], "structure": {"cell": {"a": 11.997, "b": 4.682, "c": 16.888, "beta": 110.3}, "sites": [["Ba", "2e", 0.026, 0.25, 0.1117], ["Ba", "2e", 0.22, 0.25, 0.7999], ["Ba", "2e", 0.3367, 0.25, 0.5913], ["Ba", "2e", 0.3388, 0.25, 0.335], ["Ba", "2e", 0.6399, 0.25, 0.9355], ["Ba", "2e", 0.9349, 0.25, 0.5826], ["Mg", "2e", 0.5701, 0.25, 0.2302], ["Au", "2e", 0.1647, 0.25, 0.9771], ["Au", "2e", 0.5845, 0.25, 0.521], ["Au", "2e", 0.8328, 0.25, 0.358]], "relaxed_in": "r²SCAN", "starting_structure": "a calculated one from the Alexandria database"}, "values": {"mean_charges_e": {"Ba": 0.94, "Mg": -0.82, "Au": -1.6}, "charges_of_unlike_sites_e": {"Ba1": 0.83, "Ba2": 0.95, "Ba3": 1.06, "Ba4": 0.84, "Ba5": 1.06, "Ba6": 0.88, "Au1": -1.72, "Au2": -1.26, "Au3": -1.82}, "mean_basin_volumes_Å3": {"Ba": 41.9, "Mg": 54.5, "Au": 46.3}}, "ground_state": {"method": "r²SCAN", "program": "our DFT code", "energy_above_hull_meV_per_atom": 74, "magnetic_order": "none"}, "run_times": {"this_property": ["Our DFT code, r²SCAN single point with Bader charges (20 atoms, 108 k-points): 1.8 min on 16 vCPUs (Intel Xeon)."]}}